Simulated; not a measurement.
{"formula": "Ca5Mg4Ga", "space_group": "P4/mmm", "property": "relaxed structure and formation energy", "method": {"name": "r²SCAN", "program": "dft", "known_error": "On alloys and other crystals with few anions or none in our tests, it missed measured formation enthalpies by 0.05 eV per atom and volumes by 1.5% on average. Its competing phases and elements may have used any of our builds. Put on one zero, their energies agreed within 0.13 meV per atom in nine of ten, but about one magnetic run in fifty ended in another state."}, "notes": ["A learned potential took the relaxation's first steps, and DFT finished it. No distortion of lower symmetry was looked for, except any that an order of spins or orbitals brings, so the crystal may be unstable against one.", "The hull is built from a list of measured and predicted phases of these elements, in the same method. Most of those were relaxed by a learned potential and then loosely by DFT, which in a few left the potential's cell as it was.", "The states at the Fermi level are averaged over about 0.1 eV.", "A label such as Ca1 counts that element's sites, in the structure's order.", "The formation energy is relative to fcc Ca, hcp Mg and α-Ga.", "Our list of phases has no other structure of this formula, so none was compared."], "structure": {"cell": {"a": 3.86, "c": 19.939}, "sites": [["Ca", "1a", 0, 0, 0], ["Ca", "2g", 0, 0, 0.207], ["Ca", "2g", 0, 0, 0.4142], ["Mg", "2h", 0.5, 0.5, 0.1036], ["Mg", "2h", 0.5, 0.5, 0.3098], ["Ga", "1d", 0.5, 0.5, 0.5]], "relaxed_in": "r²SCAN", "before_relaxation": {"source": "a calculated one from the Alexandria database", "space_group": "P4/mmm", "cell": {"a": 3.866, "c": 19.861}, "sites": [["Ca", "1a", 0, 0, 0], ["Ca", "2g", 0, 0, 0.2067], ["Ca", "2g", 0, 0, 0.4135], ["Mg", "2h", 0.5, 0.5, 0.1029], ["Mg", "2h", 0.5, 0.5, 0.31], ["Ga", "1d", 0.5, 0.5, 0.5]]}}, "values": {"formation_energy_eV_per_atom": -0.16, "energy_above_hull_meV_per_atom": 48, "cohesive_energy_eV_per_atom": 2.17, "band_gap_eV": 0.0, "states_at_fermi_level_per_eV_per_atom": 0.72, "unenhanced_sommerfeld_coefficient_mJ_per_K2_per_mol_of_atoms": 1.69, "density_g_per_cm3": 2.05, "volume_Å3_per_atom": 29.7, "magnetic_order": "none", "dimensions_of_bonding": 3, "is_polar": false, "nearest_neighbours_Å": {"Ca–Ga": 3.22, "Ca–Mg": 3.41}, "neighbours": {"Ca1": "8 Mg at 3.42 Å and 4 Ca at 3.86 Å", "Ca2": "8 Mg (4 at 3.41 and 4 at 3.42 Å) and 4 Ca at 3.86 Å", "Ca3": "4 Ga at 3.22 Å, 5 Ca (1 at 3.42 and 4 at 3.86 Å) and 4 Mg at 3.43 Å", "Mg1": "8 Ca at 3.42 Å", "Mg2": "8 Ca (4 at 3.41 and 4 at 3.43 Å)", "Ga": "8 Ca at 3.22 Å [cube]"}, "shortest_distances_of_other_pairs_Å": {"Mg–Ga": 3.79, "Mg–Mg": 3.86, "Ga–Ga": 3.86}, "lowest_mixture_of_other_formulas": [{"formula": "CaMg2", "space_group": "P6_3/mmc", "share_of_atoms": 0.6, "formation_energy_eV_per_atom": -0.131, "structure_is_from": "the Materials Project"}, {"formula": "Ca28Ga11", "space_group": "Imm2", "share_of_atoms": 0.354, "formation_energy_eV_per_atom": -0.362, "structure_is_from": "the Materials Project"}, {"formula": "Ca", "share_of_atoms": 0.045}], "energy_above_that_mixture_meV_per_atom": 48}, "notes_on_the_results": {"notes": ["The relaxed crystal is itself among the listed phases, one from Alexandria.", "No lower state came from starting with parallel or opposed spins."]}, "run_times": {"relaxation_and_ground_state": ["The learned potential PET-MAD, first guess at the structure, which DFT may not use (10 atoms): 21 s on 4 vCPUs (Intel Xeon).", "r²SCAN single point, 9 runs (10 atoms): from 10 s (162 k-points, light settings) to 22 s (128 k-points, spin-polarised, light settings) on 4 vCPUs (AMD EPYC), summing to 2.5 min.", "r²SCAN single point, 2 runs (20 atoms, spin-polarised, light settings): 9 s (81 k-points) and 18 s (64 k-points) on 16 vCPUs (AMD EPYC).", "r²SCAN relaxation (10 atoms, 128 k-points, 5 steps): 9 s on 16 vCPUs (AMD EPYC).", "r²SCAN single point with band energies (10 atoms, 144 k-points, bands at 96 k-points): 9 s on 16 vCPUs (AMD EPYC).", "Together these used 24 vCPU-minutes."]}}